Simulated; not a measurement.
{"formula": "ZrMo2", "space_group": "Fd-3m", "property": "relaxed structure and ground state", "method": {"name": "r²SCAN+D4", "program": "dft", "in_general": "The crystal is relaxed with density functional theory in a plane-wave PAW code, using r²SCAN+D4, with spin. That is r²SCAN, a meta-GGA functional, with the D4 correction for dispersion forces. DFT starts from a learned potential's guess (PET-MAD or PET-OMat) where that lies near the starting structure, and from the starting structure too where the guess goes far. A few collinear magnetic orders are tried wherever a moment survives, and the relaxation keeps the starting symmetry unless such an order lowers it. All this is at 0 K, for perfectly ordered crystals, without zero-point energy, spin–orbit coupling or a Hubbard U. D4 adds an attraction between pairs of atoms, whose strength goes by their elements, their numbers of neighbours and their estimated charges, and a term for triples. For many elements the pairs' strength can change abruptly with the number of neighbours, which put steps of up to 40 meV per atom in the energies of their measured crystals as we scaled the cells. Such steps turned up with Be, Na, Mg, K, Ca, Cr, Mn, Fe, Co, Ni, Rb, Sr, Tc, Ru, Pd, In, Sn, Cs, Ba, Eu, Re, Os, Tl and Pb, though seldom with some of them. Smaller ones, of up to about 7 meV per atom, also turned up with some of the other elements, most often Mo and W."}, "structure": {"origin_choice": 2, "cell": {"a": 7.583}, "sites": [["Zr", "8a", 0.125, 0.125, 0.125], ["Mo", "16d", 0.5, 0.5, 0.5]], "relaxed_in": "r²SCAN+D4", "starting_structure": "a measured one from the Crystallography Open Database", "before_relaxation": {"space_group": "Fd-3m", "origin_choice": 2, "cell": {"a": 7.587}, "sites": [["Zr", "8a", 0.125, 0.125, 0.125], ["Mo", "16d", 0.5, 0.5, 0.5]]}}, "values": {"volume_Å3_per_atom": 18.17, "density_g_per_cm3": 8.63, "formation_energy_eV_per_atom": -0.116, "band_gap_eV": 0.0, "magnetic_order": "none"}, "measured": ["Measured at an unlisted temperature: a = 7.587 Å (Rapp, Journal of the Less-Common Metals 21, 27, 1970; COD 1522745). The relaxed volume is 0.2% smaller."], "notes_on_the_results": {"notes": ["Relaxed ZrMo₂: space group Fd-3m, 6 atoms in the primitive cell, 18.17 Å³ per atom, 8.63 g/cm³", "Neighbours: Zr has 12 Mo at 3.14 Å and 4 Zr at 3.28 Å. Mo has 6 Mo at 2.68 Å and 6 Zr at 3.14 Å [icosahedron].", "Formation energy: −0.116 eV per atom, from ω-Zr (space group P6/mmm; r²SCAN+D4 puts this form 13 meV per atom lower than hcp Zr) and bcc Mo (space group Im-3m).", "Magnetism: no moments. No lower state came from starting with parallel spins.", "Band gap (r²SCAN+D4): none, so it is a metal. The density of states at the Fermi level, averaged over about 0.1 eV, is 0.50 per eV per atom."]}, "run_times": {"this_calculation": ["r²SCAN+D4 single point, 5 runs (6 atoms): from 2 s (7×7×7 k-mesh, light settings) to 8 s (7×7×7 k-mesh, spin-polarised, light settings) on 4 vCPUs (AMD EPYC), summing to 22 s.", "r²SCAN+D4 relaxation (6 atoms, 7×7×7 k-mesh, 5 steps): 11 s on 4 vCPUs (AMD EPYC).", "r²SCAN+D4 single point with band energies (6 atoms, 432 k-points, bands at 72 k-points): 5 s on 4 vCPUs (AMD EPYC).", "Together these used 2.5 vCPU-minutes."]}}